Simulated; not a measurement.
{"formula": "GeOF2", "space_group": "Pnna", "property": "lattice thermal conductivity", "of": {"temperature_K": 600}, "method": {"name": "the phonons' Boltzmann equation with three-phonon, four-phonon and isotope scattering, and wave-like tunnelling between branches, on forces from r²SCAN+rVV10", "program": "The DFT code, phono3py 4.13 and FourPhonon 1.3, with our own scripts for the force constants", "known_error": "In our tests near 300 K, some in PBEsol, crystals that were too anharmonic for this method or had imaginary modes came out at 0.3 to 4 times the measured value."}, "notes": ["The crystal is taken as perfectly ordered, and any mixing of its elements on one kind of site, as in a solid solution, would usually lower the conductivity, and greatly if their masses differ widely.", "Wavevectors q are in the reciprocal axes of the conventional cell.", "The remaining notes are on the crystal's structure and ground state.", "The gap of a halide in r²SCAN+rVV10 is typically 25 to 35% too narrow, by our tests."], "caution": "Some of these results are doubtful; see the notes after them.", "values": {"conductivity_W_per_m_K": null}, "structure": {"cell": {"a": 4.256, "b": 4.55, "c": 11.732}, "sites": [["Ge", "4c", 0.25, 0, 0.1655], ["O", "4d", 0.0433, 0.25, 0.25], ["F", "8e", -0.0048, 0.6994, 0.4148]], "relaxed_in": "r²SCAN+rVV10", "starting_structure": "a calculated one from the Alexandria database"}, "ground_state": {"method": "r²SCAN+rVV10", "program": "dft", "energy_above_hull_meV_per_atom": 91, "magnetic_order": "none"}, "notes_on_the_results": {"notes": ["The conductivity isn't settled, since the calculation gives its phonons a mean width of 15.9% of their frequencies, counting none as over 100%, which is too wide for the method, whose limit is 8%. That width may be the method's error, since the crystal has stiff bonds, with phonons up to 914 cm⁻¹, and where such bonds swing, as in a molecular ion, this method can overstate four-phonon scattering. Without four-phonon scattering, whose calculated rates are unsure once they are so high, the mean width would be 6.9%. The fitted force constants give no imaginary phonon.", "Much of the heat would pass by tunnelling between modes, which this method overestimates in a crystal of weakly bound layers, chains or molecules. The solution itself came to 0.82 W/(m K), as a mean over directions. That and the figures below may be far off, and count as no values. In our tests, crystals that were too anharmonic mostly came out at 0.4 to 0.9 times their measured conductivities, but CuI at 4 times. The force constants were fitted to the forces in 86 randomly displaced supercells, with Born charges found by perturbation theory with r²SCAN.", "By direction, the solution came to 0.62 W/(m K) along a, 1.12 along b and 0.71 along c. The lowest isn't settled, since much of it is tunnelling between modes, which this method overestimates across weakly bound layers or chains. The middle principal value, 0.71, may be too high, since 77% of it is tunnelling between modes, which this method overestimates across weakly bound chains or molecules.", "The heat capacity is 2.66 MJ/(m³ K). In displacements as large as classical thermal motion's, the cubic forces are 24% of the harmonic ones. The strongest bonds set that figure, which says little of a loosely held atom. Over all the modes, most of which carry little heat, the phonons' widths are on average 15.9% of their frequencies, and would be 6.9% without four-phonon scattering. Four-phonon collisions make 46% of the scattering of those that carry the heat.", "Half of the heat is carried by phonons below 173 cm⁻¹, and nine tenths below 626, in a spectrum that reaches 914 and whose widest gap runs from 359 to 545. Half is carried by free paths of over 0.58 nm, in modes that hold 8.9% of the heat capacity. Half is carried by phonons that are faster than 1.6 km/s, and half by those that live longer than 0.31 ps. These medians follow whichever modes still carry the heat, so more scattering can raise them.", "By frequency, in steps of 100 cm⁻¹ from zero, the shares of the heat are 42, 11, 15, 12, 0, 6, 4, 1 and 8%. By branch, counted from the lowest at each wavevector, the first 6 carry 8, 12, 10, 5, 3 and 2%, and the other 42 together 60%.", "These are the 8 modes with the largest shares of the heat on this mesh of 605 wavevectors, each with its number of equivalent wavevectors, its frequency, speed and lifetime, and their joint share: branch 3 at q = (1/11, 0, 0), ×2, 17 cm⁻¹, 2.3 km/s, 4.9 ps, 1.0%; branch 3 at q = (0, 1/11, 0), ×2, 16 cm⁻¹, 2.2 km/s, 5.8 ps, 1.0%; branch 2 at q = (1/11, 0, 0), ×2, 12 cm⁻¹, 1.5 km/s, 9.9 ps, 0.9%; branch 2 at q = (1/11, 1/11, 0), ×4, 18 cm⁻¹, 1.7 km/s, 4.7 ps, 0.8%; branch 2 at q = (1/11, 1/11, 1/5), ×8, 21 cm⁻¹, 1.8 km/s, 2.7 ps, 0.8%; branch 2 at q = (1/11, 0, 1/5), ×4, 16 cm⁻¹, 1.6 km/s, 5.4 ps, 0.8%; branch 3 at q = (0, 1/11, 1/5), ×4, 22 cm⁻¹, 2.4 km/s, 2.5 ps, 0.8%; branch 2 at q = (0, 1/11, 0), ×2, 12 cm⁻¹, 1.7 km/s, 8.2 ps, 0.8%. The modes nearest Γ also stand for the longer waves that the mesh misses, so their shares, and those of the lowest frequencies, depend on the mesh. The four-phonon rates are sampled at random, so the lifetime and share of a mode that is scattered mostly that way can be far off.", "It would be 46% higher without four-phonon scattering, the same with one isotope of each element, and the same by relaxation times, which treat every collision as resisting the flow. Tunnelling between modes gives 59% of it, or 0.48 W/(m K), which is left out of the shares of the heat above. Our own correction for the longest sound waves, which phono3py's mesh samples poorly, gives 2% of the conductivity. In grains of 100 nm, whose walls scatter every phonon, it is 0.81 W/(m K), or 99% as much. That includes 0.48 W/(m K) of tunnelling, which was calculated again with the walls' scattering added to the modes' widths. Of the heat in those grains, tunnelling aside, half is carried below 178 cm⁻¹ and nine tenths below 627, and the lowest three branches carry 29%. Tunnelling isn't calculated again for the mean values without four-phonon scattering and with one isotope of each element, but is held at 0.48 W/(m K).", "By the fitted force constants, the lowest optical mode at Γ is 29 cm⁻¹, moving the atoms mostly along b, with 59% of its kinetic energy on Ge, 23% on F and 18% on O; and the lowest mode of the waves that double the cell, at q = (0, 0, 1/2), is 20 cm⁻¹, with 58% of its kinetic energy on Ge, 28% on F and 15% on O. Under 40 cm⁻¹ the fit can be off by tens of cm⁻¹, and can hide a weak instability. A mode can be low because its atoms are heavy, so these shares needn't show which atom is held most loosely.", "At 600 K its phonons are strongly damped. Heat then also shifts their frequencies, which is left out, and can change the value by a third or more. The widths and the four-phonon share may be too high, and the conductivity too low, since the crystal has stiff bonds, with phonons up to 914 cm⁻¹, and where such bonds swing, as in a molecular ion, this method can overstate four-phonon scattering.", "A separate calculation of its harmonic spectrum, by frozen waves, found no imaginary mode at its own wavevectors.", "The remaining notes are on the crystal's structure and ground state.", "Another structure of this formula, one from our own calculations in space group P2_1/c, whose strongest bonds, judged by their lengths, form layers, lies 82 meV per atom below the crystal."]}, "run_times": {"this_property": ["Drawing of randomly displaced supercells: 2 s on 4 vCPUs (AMD EPYC).", "r²SCAN+rVV10 single point, 68 runs: from 6 s (80 atoms, 3 k-points) to 34 s (80 atoms, 2×2×2 k-mesh) on 16 vCPUs, summing to 11 min.", "r²SCAN+rVV10 single point, 22 runs: from 11 s (48 atoms, 3 k-points) to 18 s (48 atoms, 4 k-points) on 4 vCPUs (AMD EPYC), summing to 5.4 min.", "r²SCAN DFPT permittivity and Born charges with their ground state (16 atoms, 36 k-points, further k-points of its own for the field's response): 12 s on 16 vCPUs (AMD EPYC).", "phono3py and FourPhonon, phonon Boltzmann transport with three-phonon scattering and randomly sampled four-phonon processes, after a fit of force constants to given forces (16 atoms, 605 three-phonon q-points): 5.2 min on 16 vCPUs (AMD EPYC).", "Together these used 4.8 vCPU-hours."]}}